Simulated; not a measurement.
{"formula": "La6Au5In", "space_group": "Immm", "property": "orbital make-up of the electronic states", "method": {"name": "r²SCAN, with Löwdin's projections of the states", "program": "our DFT code", "known_error": "In our tests on 61 crystals, our DFT code and VASP agreed within 0.05 eV on a centre and 1 point on a share nine times in ten, but another choice of orbitals often changes a share by 10 to 60% of itself, and typically moves a centre by 0.1 eV, or by 0.3 for an early metal's d and 0.7 for a metal's p."}, "notes": ["Our DFT code projects the states on free atoms' orbitals, made orthogonal by Löwdin's method, and our own script averages over energy, so counts and shares are approximate.", "A shell's centre is the mean energy of the middle 80% of its filled states, over all its element's atoms, and its marks are the means around their 10% and 90% points. Its count includes its share of the bonds, so a formally empty shell has one too.", "Energies are from the Fermi level, and states are counted down to −12 eV, or −17 for La 5d, In 5s and In 5p. A shell may have gaps between its marks, so its centre is a mean and needn't be a level. Weight in a distant band can pull a mark far out, and the centre too.", "Densities of states are of both spins, and are converged to about 5%, except beside narrow peaks and in dips. Those at the Fermi level are averaged over about 0.1 eV, so beside a steep edge they take in its tail.", "The rest of the states lies in shells that aren't named, such as most elements' outer s, or in no orbital, as between the atoms. Most metals' empty p shells aren't projected on, so their neighbours' counts and shares take in part of that weight.", "The d shell of La is wide enough to take in part of the neighbours' states, so its weight in the filled states and at the Fermi level can be too high.", "The f shell of La is empty in the free atom, so its count is mixed in from other states, and its weight in the filled states and at the Fermi level depends much on the projection.", "These states are calculated without spin–orbit coupling, which would split Au 5d and In 5p."], "values": {"filled_shells": {"La 5d": {"electrons_per_atom": 2.2, "centre_eV": -2.33, "lower_mark_eV": -5.3, "upper_mark_eV": -0.3}, "La 4f": {"electrons_per_atom": 0.2, "centre_eV": -1.89, "lower_mark_eV": -5.0, "upper_mark_eV": -0.2}, "Au 5d": {"electrons_per_atom": 9.6, "centre_eV": -4.86, "lower_mark_eV": -5.3, "upper_mark_eV": -4.2}, "In 5s": {"electrons_per_atom": 1.2, "centre_eV": -5.43, "lower_mark_eV": -6.4, "upper_mark_eV": -3.2}, "In 5p": {"electrons_per_atom": 2.2, "centre_eV": -1.57, "lower_mark_eV": -4.5, "upper_mark_eV": -0.4}}, "states_at_the_fermi_level_per_eV_per_atom": 0.72, "mean_states_per_eV_per_atom_in_ranges_from_the_fermi_level": {"−1.5 to 0 eV": 0.66, "−0.3 to 0 eV": 0.64, "0 to 0.3 eV": 0.92, "0 to 1.5 eV": 1.4}, "shares_at_the_fermi_level_percent": {"La 5d": 65, "La 4f": 9, "Au 5d": 5, "In 5p": 5, "In 5s": 1, "the rest": 16}, "states_at_the_fermi_level_per_eV_per_atom_of_its_element": {"La 5d": 0.94, "La 4f": 0.12, "Au 5d": 0.082, "In 5s": 0.048, "In 5p": 0.41}}, "structure": {"cell": {"a": 5.31, "b": 7.671, "c": 16.168}, "sites": [["La", "4g", 0, 0.2335, 0], ["La", "8l", 0, 0.2536, 0.328], ["Au", "2b", 0, 0.5, 0.5], ["Au", "4i", 0, 0, 0.1693], ["Au", "4j", 0.5, 0, 0.3518], ["In", "2c", 0.5, 0.5, 0]], "relaxed_in": "r²SCAN", "starting_structure": "a calculated one from the Alexandria database"}, "ground_state": {"method": "r²SCAN", "program": "our DFT code", "energy_above_hull_meV_per_atom": 65, "magnetic_order": "none"}, "notes_on_the_results": {"notes": ["Within 1.5 eV of the Fermi level the density of states, per eV and atom and averaged over about 0.1 eV, is highest (3.47) at the upper end of that range. Within 1.5 eV of the Fermi level it is lowest (0.40) at the lower end of that range."]}, "run_times": {"this_property": ["Our DFT code, r²SCAN single point with density of states (12 atoms, 7×7×7 k-mesh, 13×13×13 k-mesh for the density of states): 2.4 min on 16 vCPUs (Intel Xeon)."]}}